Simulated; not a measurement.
{"formula": "Sr6Mn3RuO14", "space_group": "Amm2", "property": "Mössbauer parameters", "of": {"nucleus": "99Ru"}, "method": {"name": "r²SCAN", "program": "dft", "known_error": "In our tests its isomer shifts missed 11 measured ones by 0.06 mm/s on average, of a range of 1.9."}, "notes": ["The parameters are for atoms at rest. Velocities are for the γ ray of 89.4 keV. They are calculated without the U, on the structure and in the magnetic order that r²SCAN+U gave. The coupling is eQVzz, for the excited level's tabulated quadrupole moment Q of +231 mb (Stone, IAEA, INDC(NDS)-0833, 2021).", "The hyperfine field rests on the calculated magnetic order, leaves out its orbital and dipolar parts, which can be as large, and isn't given as a value. In our tests on two oxides, with parallel spins, it was 0.9 and 2.9 times the measured one.", "The isomer shift is against Ru metal, from the density at the nucleus by a straight line that is fitted to the measured shifts of 11 sites. Four of those are complex ions, which we calculated in salts of our own choice. We haven't compared this nucleus's calculated couplings with measured ones.", "The gradients are those of the magnetic state, whose order, uneven filling of the orbitals or slight distortion can give a site a gradient or an asymmetry that the structure's symmetry forbids.", "The gradient at Ru depends on how its open d shell is filled, which spin–orbit coupling, left out here, can change. In our tests on four salts of Fe with nearly degenerate d orbitals, the splittings were mostly 1.6 to 3 times too large.", "The remaining notes are on the crystal's structure and ground state.", "r²SCAN+U can choose the wrong magnetic order, or give one to a crystal that really has none."], "caution": "Some of these results are doubtful; see the notes after them.", "values": {"sites": {"Ru": {"isomer_shift_mm_per_s": 0.02, "quadrupole_coupling_mm_per_s": -0.16, "Vzz_1e21_V_per_m2": -2.09, "asymmetry": 0.04, "Vzz_axis": "along c (towards a neighbouring O)", "contact_hyperfine_field_T": null}}}, "structure": {"cell": {"a": 5.472, "b": 5.472, "c": 20.106}, "sites": [["Sr", "2a", 0, 0, 0], ["Sr", "2a", 0, 0, 0.1779], ["Sr", "2a", 0, 0, 0.3677], ["Sr", "2b", 0.5, 0, 0.5012], ["Sr", "2b", 0.5, 0, 0.6781], ["Sr", "2b", 0.5, 0, 0.8674], ["Mn", "2a", 0, 0, 0.5847], ["Mn", "2a", 0, 0, 0.7786], ["Mn", "2b", 0.5, 0, 0.0831], ["Ru", "2b", 0.5, 0, 0.2782], ["O", "2a", 0, 0, 0.4896], ["O", "2a", 0, 0, 0.6833], ["O", "2a", 0, 0, 0.8745], ["O", "2b", 0.5, 0, 0.1818], ["O", "2b", 0.5, 0, 0.3766], ["O", "2b", 0.5, 0, 0.9896], ["O", "8f", 0.2501, 0.25, 0.7789], ["O", "8f", 0.25, 0.2499, 0.0867]], "relaxed_in": "r²SCAN+U (U = 1.7 eV on Mn)", "starting_structure": "a guess, made by putting other elements into another crystal's structure, and relaxing or resizing it with learned potentials"}, "ground_state": {"method": "r²SCAN+U", "program": "dft", "energy_above_hull_meV_per_atom": 4, "magnetic_order": "antiferromagnetic", "kind_of_order_is_decided_in_this_method": false}, "notes_on_the_results": {"notes": ["At Ru, a coarser mesh of k-points changes the quadrupole coupling by 0.01 mm/s.", "At Ru the calculation gives a contact hyperfine field of size 44.3 T.", "By Löwdin's projections, Ru's d orbitals hold 6.02 electrons, and dxy + dx²−y² − (dxz + dyz)/2 − dz² is −0.03, with z along the axis of Vzz. These counts move charge from anions to cations, so they compare only between sites with like neighbours, and to about 0.03 electron. A positive imbalance makes Vzz more positive, but uneven p orbitals, which aren't counted, often outweigh it.", "The remaining notes are on the crystal's structure and ground state.", "The magnetic order is undecided, since the lowest states are too close to rank with confidence.", "The electrons with a U may settle in several states, and this is the lowest that a search found in this cell.", "The crystal comes out as a metal with its U, which suits insulators: a U favours moments, and an order of charges or orbitals that would open a gap can be missed.", "The ground state leaves out spin–orbit coupling, which is strong on Ru, and can change or remove the moments, and with them the order and any gap."]}, "run_times": {"this_property": ["r²SCAN single point, 3 runs (48 atoms, spin-polarised): from 87 s (18 k-points) to 8.3 min (160 k-points) on 16 vCPUs (AMD EPYC), summing to 16 min.", "r²SCAN single point with electric field gradients, 2 runs (48 atoms, spin-polarised): 3.8 min (168 k-points) and 3.9 min (80 k-points) on 16 vCPUs (AMD EPYC).", "Together these used 6.4 vCPU-hours."]}}